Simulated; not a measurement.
{"formula": "CoRh4Zn2Ge", "space_group": "P4/mmm", "property": "Bader charges", "method": {"name": "r²SCAN, with Bader's analysis of the density", "program": "our DFT code", "known_error": "In our tests on over 100 crystals, our DFT code's and VASP's mean charges of an element differed by 0.01 e in the median, and by about 0.3 e at most, in perchlorates, where our DFT code's match a calculation with all the electrons."}, "notes": ["Sites are numbered by element in the order of the structure's list, and are given only where an element's atoms differ by 0.05 e or more.", "A Bader charge is not an oxidation state: in a salt it's usually smaller, and in an alloy it also counts how the atoms share the space.", "Our own script averages the atoms' charges, and gives any maximum of the density on a bond between two like atoms of a non-metal or metalloid to those atoms.", "Electrons between the atoms, as in an electride, count as an atom's unless the density has a maximum there.", "The remaining notes are on the crystal's structure and ground state.", "r²SCAN puts the magnetic metals Cr, Fe and Co too low in energy beside many of their compounds, so one that has been made can seem unstable, most of all where that element is among its competing phases.", "r²SCAN can give a metal moments that are too large, or that the real one lacks, and can choose the wrong order."], "values": {"mean_charges_e": {"Co": 0.51, "Rh": -0.49, "Zn": 0.5, "Ge": 0.47}, "charges_of_unlike_sites_e": {"Zn1": 0.53, "Zn2": 0.47}, "mean_basin_volumes_Å3": {"Co": 10.5, "Rh": 15.8, "Zn": 10.2, "Ge": 12.0}}, "structure": {"cell": {"a": 4.224, "c": 5.935}, "sites": [["Co", "1a", 0, 0, 0], ["Rh", "4i", 0, 0.5, 0.2541], ["Zn", "1b", 0, 0, 0.5], ["Zn", "1c", 0.5, 0.5, 0], ["Ge", "1d", 0.5, 0.5, 0.5]], "relaxed_in": "r²SCAN", "starting_structure": "a calculated one from the Open Quantum Materials Database"}, "ground_state": {"method": "r²SCAN", "program": "our DFT code", "energy_above_hull_meV_per_atom": 48, "magnetic_order": "ferromagnetic"}, "run_times": {"this_property": ["Our DFT code, r²SCAN single point with Bader charges (8 atoms, 810 k-points, spin-polarised): 71 s on 4 vCPUs (AMD EPYC)."]}}